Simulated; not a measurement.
{"formula": "LaAg2Zn9", "space_group": "R-3m", "property": "plasma frequency and Fermi velocity", "method": {"name": "r²SCAN", "program": "The DFT code and BoltzTraP2 26.3.1", "known_error": "In our tests on 28 metals, its plasma frequencies missed the measured ones by 13% in the median and were mostly too high, most of all in the magnets Fe and FeSn, at 1.7 and 2.6 times the measured."}, "notes": ["BoltzTraP2 interpolated the bands from 826 irreducible k-points. The sums over the Fermi surface are at 300 K, without spin–orbit coupling. The plasma frequency is Drude's, unscreened. All electrons are taken to have one mean free path λ, which isn't calculated. Correlations that make electrons heavier are left out."], "values": {"plasma_frequency_eV": 4.1, "rms_fermi_velocity_1e5_m_per_s": 6.81, "resistivity_times_mean_free_path_1e-16_ohm_m2": 20.9, "lowest_plasma_frequency_eV": 3.65, "highest_plasma_frequency_eV": 4.31, "resistivity_times_mean_free_path_along_best_axis_1e-16_ohm_m2": 19.3, "resistivity_times_mean_free_path_along_worst_axis_1e-16_ohm_m2": 25.1}, "structure": {"cell": {"a": 5.232, "c": 24.933}, "sites": [["La", "3a", 0, 0, 0], ["Ag", "6c", 0, 0, 0.1373], ["Zn", "3b", 0, 0, 0.5], ["Zn", "6c", 0, 0, 0.3337], ["Zn", "18h", 0.1634, 0.8366, 0.2456]], "relaxed_in": "r²SCAN", "starting_structure": "a calculated one from the Alexandria database"}, "ground_state": {"method": "r²SCAN", "program": "dft", "energy_above_hull_meV_per_atom": 69, "magnetic_order": "none"}, "notes_on_the_results": {"notes": ["The plasma frequency is 4.31 eV in the ab plane and 3.65 along c, with a root mean square of 4.10. On their own k-mesh, these sums have 0.23 states per eV and atom at the Fermi level.", "The resistivity times λ is 19.3 × 10⁻¹⁶ Ω m² in the ab plane and 25.1 along c, with a harmonic mean of 20.9."]}, "run_times": {"this_property": ["r²SCAN single point with band energies (12 atoms, 256 k-points, bands at 48 k-points): 16 s on 4 vCPUs (Intel Xeon).", "r²SCAN single point with band energies, 6 runs (12 atoms, 256 k-points): from 13 s (bands at 132 k-points) to 39 s (bands at 826 k-points) on 16 vCPUs (Intel Xeon), summing to 2.2 min.", "BoltzTraP2, band interpolation and Boltzmann transport, 4 runs (12 atoms, 3 bands): from 5 s (48 irreducible k-points) to 8 s (826 irreducible k-points) on 4 vCPUs (Intel Xeon), summing to 29 s.", "Together these used 38 vCPU-minutes."]}}